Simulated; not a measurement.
{"formula": "SrNi10P6", "space_group": "Cmce", "property": "plasma frequency and Fermi velocity", "method": {"name": "r²SCAN", "program": "The DFT code and BoltzTraP2 26.3.1", "known_error": "In our tests on 28 metals, its plasma frequencies missed the measured ones by 13% in the median and were mostly too high, most of all in the magnets Fe and FeSn, at 1.7 and 2.6 times the measured."}, "notes": ["BoltzTraP2 interpolated the bands from 1400 irreducible k-points. The sums over the Fermi surface are at 300 K, without spin–orbit coupling. The plasma frequency is Drude's, unscreened. All electrons are taken to have one mean free path λ, which isn't calculated. Correlations that make electrons heavier are left out.", "The remaining notes are on the crystal's structure and ground state.", "A measured crystal that otherwise matches it is reported with a distortion to a lower symmetry, which the calculated one lacks."], "values": {"plasma_frequency_eV": 1.84, "rms_fermi_velocity_1e5_m_per_s": 1.7, "resistivity_times_mean_free_path_1e-16_ohm_m2": 27.5, "lowest_plasma_frequency_eV": 1.51, "highest_plasma_frequency_eV": 2.17, "resistivity_times_mean_free_path_along_best_axis_1e-16_ohm_m2": 21.7, "resistivity_times_mean_free_path_along_worst_axis_1e-16_ohm_m2": 37.2}, "structure": {"cell": {"a": 6.371, "b": 15.996, "c": 8.669}, "sites": [["Sr", "4a", 0, 0, 0], ["Ni", "8e", 0.25, 0.1634, 0.25], ["Ni", "8f", 0, 0.0441, 0.6191], ["Ni", "8f", 0, 0.2069, 0.7902], ["Ni", "16g", 0.2003, 0.1736, 0.5296], ["P", "8e", 0.25, 0.3936, 0.25], ["P", "8f", 0, 0.0907, 0.3718], ["P", "8f", 0, 0.2086, 0.0723]], "relaxed_in": "r²SCAN", "starting_structure": "a calculated one from the Materials Project"}, "ground_state": {"method": "r²SCAN", "program": "dft", "energy_above_hull_meV_per_atom": 4, "magnetic_order": "none"}, "notes_on_the_results": {"notes": ["The plasma frequency is 2.17 eV along a, 1.79 along c and 1.51 along b, with a root mean square of 1.84. On their own k-mesh, these sums have 0.58 states per eV and atom at the Fermi level.", "The resistivity times λ is 21.7 × 10⁻¹⁶ Ω m² along a, 27.8 along c and 37.2 along b, with a harmonic mean of 27.5."]}, "run_times": {"this_property": ["r²SCAN single point with band energies, 13 runs (34 atoms, 120 k-points): from 28 s (bands at 37 k-points) to 2.3 min (bands at 350 k-points) on 16 vCPUs (AMD EPYC), summing to 22 min.", "BoltzTraP2, band interpolation and Boltzmann transport, 5 runs (34 atoms): from 3 s (11 bands, 37 irreducible k-points) to 11 s (13 bands, 1,400 irreducible k-points) on 4 vCPUs (Intel Xeon), summing to 24 s.", "Together these used 6.0 vCPU-hours."]}}